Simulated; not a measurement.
{"step": "Si3H8* → SiH3SiH2SiH2* + H*", "covered_by": "Si*, 18 in the cell, or 16.1 a nm²", "face": "CoSi₂(111)", "about": "Part of a network of reactions for the thermal atomic layer deposition of CoSi2 on itself. The slab was cut from the crystal at rev-vdW-DF2's lattice (a = 5.349 Å), and is 10.7 Å thick, with its lowest 50% of atoms held and Si outermost. In rev-vdW-DF2 it had the lowest surface energy of 18 endings of 9 low-index faces that aren't polar, each in its smallest cell, at chemical potentials midway between those of the film's equilibria with its two neighbouring solids. In rev-vdW-DF2's tests of this slab with Cl, CO and an adatom, a finer k-mesh than the energies' moved an energy of adsorption by up to 0.02 eV (1.6%), a wider cell (where the site was the same) by 0.01 eV (1.2%), and more held layers by 0.09 eV (7.5%), where the percentages are of those energies' mean size.", "method": "Plane-wave PAW DFT in our DFT code. rev-vdW-DF2 made the structures and vibrations, from starts that learned potentials proposed, and r²SCAN+rVV10, optB88-vdW and RPBE are single points on those structures. optB88-vdW is close kin to rev-vdW-DF2, so their agreement shows little. RPBE has no dispersion, so it binds large fragments too weakly, to the slab and to each other. A star marks what is adsorbed. Energies are electronic, with no zero-point energy unless they say so. PET-MAD ran with D3 dispersion. The slab is Co36Si72, with its lowest 54 atoms held, in a cell of 1.12 nm² by 30 Å, with a dipole correction. Its k-mesh is 2×2 shifted for structures and 3×3 shifted for energies, which are extrapolated from a Gaussian smearing of 0.2 eV. Each energy had a search for lower electronic states. rev-vdW-DF2's also tested for a magnet, and the other methods have spin only where it found one. In a bond or a structure the slab's atoms are marked (s) and the layer's (l), and z is from the slab's highest atom under the layer alone. Atoms count as bonded within 1.22 times the sum of their covalent radii plus 0.1 Å, and hollows of different stacking aren't told apart. Wavenumbers are with the slab held still, so by the reduced mass the stretch of a bond to one of its atoms is too low, by up to about half where that atom is much the lighter. The layer is held still too, so the stretch of a heavy atom's bond to one of its light atoms can be several times too low. The layer serves as the surface. Its atoms stay near their places in the lowest arrangement found in which all touch the slab, and none of the slab's moves by over about 1.8 Å. Each energy is taken against that layer alone. Whatever the equation names is added to the whole layer. Whether such a layer would form, or last at a process's temperature, isn't tested here. Each reactant and product is at its lowest found, in a cell of its own with the whole layer. But Si3H8* was sought by landing the free molecule, so a lower form may lie behind a barrier. A path may pass through such a form, and the values still count from the given one.", "the_layer_alone_in_rev-vdW-DF2": {"copies_by_their_bonds": {"Si to 1 Si": 9, "Si to 1 Co and 3 Si": 9}, "contacts_of_bonding_length_between_copies": {"Si–Si": 27}}, "search": "The learned potential PET-MAD began 18 scans and 40 guesses with the bonds half made, and refined the lowest. DFT tried 3 of its lowest paths, and a lower one may exist. Moves between sites are taken to be faster than the step.", "known_errors": ["Against 15 barriers of small molecules on Ru, Rh, Ir and NiAl, derived from measurements (three are those of functionals that match molecular beams, one of them RPBE), the mean absolute error was 0.41 eV (46% of the mean size) in rev-vdW-DF2, 0.50 (55%) in r²SCAN+rVV10, 0.35 (39%) in optB88-vdW and 0.16 (18%) in RPBE. On average rev-vdW-DF2 put the 7 from the gas 0.56 eV (77%) too low, the 5 splittings on the surface 0.29 eV (31%) too low and the 3 recombinations 0.28 eV (22%) too high. In rev-vdW-DF2, 29 differences between them of over 0.2 eV (0.87 on average) were 58% off, and 86% had the right sign. So rev-vdW-DF2 missed our pass mark (0.2 eV and 25%, with differences under 50% off and 85% right in sign). RPBE met it. Trends between faces are barely tested. No measured case had a halogen, a precursor or a large ligand, or was on Mo or a silicide.", "That check is of clean faces. Among spectators only two values were checked, water's binding among O on Ru and CO's barrier to burning among O on Rh (with 0.44 of a layer, against the measured 0.5), and the mean absolute error was 0.18 eV (20% of the mean size) in rev-vdW-DF2, 0.33 (37%) in r²SCAN+rVV10, 0.18 (21%) in optB88-vdW and 0.27 (30%) in RPBE. These are too few for a pass.", "A lower arrangement may exist. A fragment that is no step's reactant has seldom had such a start.", "Of 161 random states and tops on covered faces, a search twice as long from another seed found one lower by over 0.1 eV for 29 (18%), by 1.12 eV at most, and only a higher one for 25. It found one for 1 of the 2 that had none.", "In 14 random cases with no spin in the narrower cells, VASP's r²SCAN+rVV10 gave the saddles' heights over their two ends within 0.008 eV of this program's on average (1.0% of their mean size), and 0.04 eV at worst."], "outcome": "The top is a saddle that was converged on DFT's forces, with a negative curvature along its mode. DFT relaxations from its two sides gave the structures before and after it. Those could stop at 0.05 eV/Å, so either may be a shelf and no true minimum.", "top_above_the_reactants_eV": {"covered": {"rev-vdW-DF2": 0.57, "r²SCAN+rVV10": 0.5, "optB88-vdW": 0.65, "RPBE": 0.72, "range": "0.22 eV, 36% of their mean size (0.15 eV without RPBE)"}, "clean": {"rev-vdW-DF2": 0.32, "r²SCAN+rVV10": 0.22, "optB88-vdW": 0.37, "RPBE": 0.37}}, "top_above_the_free_molecule_eV": {"covered": {"rev-vdW-DF2": 0.08, "r²SCAN+rVV10": 0.02, "optB88-vdW": 0.07, "RPBE": 1.0, "range": "0.98 eV, 335% of their mean size (0.06 eV without RPBE)", "signs": "too near zero to tell"}, "clean": {"rev-vdW-DF2": -0.2, "r²SCAN+rVV10": -0.28, "optB88-vdW": -0.26, "RPBE": 0.66}}, "top_above_the_products_eV": {"covered": {"rev-vdW-DF2": 1.49, "r²SCAN+rVV10": 1.66, "optB88-vdW": 1.57, "RPBE": 1.52, "range": "0.17 eV, 11% of their mean size (0.17 eV without RPBE)"}, "clean": {"rev-vdW-DF2": 1.35, "r²SCAN+rVV10": 1.53, "optB88-vdW": 1.21, "RPBE": 1.21}}, "reaction_energy_eV": {"covered": {"rev-vdW-DF2": -0.93, "r²SCAN+rVV10": -1.16, "optB88-vdW": -0.92, "RPBE": -0.8, "range": "0.36 eV, 38% of their mean size (0.24 eV without RPBE)", "signs": "agree"}, "clean": {"rev-vdW-DF2": -1.03, "r²SCAN+rVV10": -1.3, "optB88-vdW": -0.84, "RPBE": -0.84}}, "rise_of_the_top_from_the_clean_face_eV": {"rev-vdW-DF2": 0.28, "r²SCAN+rVV10": 0.29, "optB88-vdW": 0.32, "RPBE": 0.35, "range": "0.07 eV, 23% of their mean size (0.04 eV without RPBE)", "signs": "agree"}, "rates": {"about": "By transition-state theory, at kT/h over the highest in free energy of the top and the two sides, with no tunnelling, diffusion or count of equivalent paths. Where two fragments meet, a constant is per site, and is to be multiplied by both coverages. The adsorbate's atoms vibrate harmonically on a rigid slab, with imaginary modes and those under 50 cm⁻¹ raised to that, which understates the entropy of what is loosely bound. They leave out the layer's own vibrations and the entropy of its arrangements.", "°C": [200, 300, 400], "forward": {"rev-vdW-DF2_zero_point_change_to_the_top_eV": -0.1, "rev-vdW-DF2_prefactor_over_the_top_at_300_°C_per_s": "1.1e+12", "log10_rate_constant_per_s": {"rev-vdW-DF2": [7.1, 7.9, 8.6], "r²SCAN+rVV10": [7.8, 8.6, 9.1], "optB88-vdW": [6.1, 7.2, 7.9], "RPBE": [5.4, 6.6, 7.4], "range": [2.4, 2.0, 1.7], "range_without_RPBE": [1.7, 1.4, 1.2]}}, "backward": {"rev-vdW-DF2_zero_point_change_to_the_top_eV": -0.1, "rev-vdW-DF2_prefactor_over_the_top_at_300_°C_per_s": "7.9e+12", "log10_rate_constant_per_s": {"rev-vdW-DF2": [-2.0, 0.6, 2.5], "r²SCAN+rVV10": [-3.8, -0.8, 1.2], "optB88-vdW": [-2.8, -0.1, 1.9], "RPBE": [-2.4, 0.4, 2.3], "range": [1.8, 1.4, 1.3], "range_without_RPBE": [1.8, 1.4, 1.3]}}, "from_the_gas": {"about": "Of an ideal gas that is trapped at every collision, and then either leaves or takes this step, on 15 sites a nm².", "collisions_per_site_and_s_at_10_Pa": [8400.0, 7600.0, 7000.0], "log10_chance_per_collision": {"rev-vdW-DF2": [-4.7, -4.6, -4.4], "r²SCAN+rVV10": [-4.1, -4.0, -4.0], "optB88-vdW": [-4.6, -4.4, -4.3], "RPBE": [-14.6, -12.7, -11.3], "range": [10.5, 8.7, 7.3], "range_without_RPBE": [0.6, 0.6, 0.4]}}}, "in_rev-vdW-DF2": {"apart": {"Si3H8*": "no bond to the slab", "H*": "H to 1 Si", "SiH3SiH2SiH2*": "Si to 1 Si"}, "along_the_path": {"before": {"eV_against_the_top_on_the_structures_mesh": -0.5, "parting_Si8–H11_Å": 1.5, "bonded": "no bond to the slab"}, "top": {"eV_against_the_top_on_the_structures_mesh": 0.0, "parting_Si8–H11_Å": 1.7, "bonded": "Si to 1 Si; H to 1 Si"}, "after": {"eV_against_the_top_on_the_structures_mesh": -1.39, "parting_Si8–H11_Å": 4.03, "bonded": "Si to 1 Si; H to 1 Si"}}, "at_the_top": {"bonds_to_the_slab_Å": {"Si8–Si(l)": [2.75], "H11–Si(l)": [1.83]}, "own_bonds_Å": {"Si1–H2": 1.5, "Si1–H3": 1.5, "Si1–H4": 1.5, "Si1–Si5": 2.36, "Si5–H6": 1.5, "Si5–H7": 1.5, "Si5–Si8": 2.38, "Si8–H9": 1.51, "Si8–H10": 1.5, "Si8–H11": 1.7}, "bader_charge_e": -0.14, "bader_charges_e": {"Si1": 1.95, "Si5": 1.26, "Si8": 1.59}, "work_function_eV": {"the_layer_alone": 5.13, "with_it": 4.91}, "wavenumbers_cm-1": "412i 30 45 63 69 106 119 125 244 315 352 377 429 472 497 583 620 635 702 722 835 867 892 897 909 1025 2030 2093 2109 2111 2125 2134 2140", "structure_Å": "Si1 0.00 0.00 6.04; H2 0.47 0.23 7.44; H3 0.43 1.17 5.20; H4 0.67 -1.23 5.52; Si5 -2.34 -0.28 6.00; H6 -2.88 -0.27 7.40; H7 -3.02 0.83 5.25; Si8 -2.88 -2.33 4.92; H9 -1.55 -3.05 4.89; H10 -3.85 -3.16 5.70; H11 -3.86 -1.46 3.84; Si(l) -2.97 -3.72 2.55; Si(l) -4.78 -0.57 2.54"}}, "notes": ["Si3H8* is taken as it lands from the gas, with no full bond from its Si to the slab. A form with one may be much lower, and may be the one in which it lands on another face.", "On the clean face, the saddle's mode hardly changes the reacting Si–H distance, so it's mainly another motion, such as a turn, a slide or an approach to the slab.", "In RPBE the reactant lies above the free molecule at this structure, so barriers and rates from that state mean little there."], "doubts": ["Some of these results are doubtful; see the notes after them."], "notes_on_the_results": {"doubts": ["SiH3SiH2SiH2* on the clean face has a pose 0.38 eV lower in rev-vdW-DF2 that counts as broken, though its Si–H distance is only 2.06 Å, so its energy depends on where a bond is taken to end.", "In rev-vdW-DF2 2 of 4 starts of SiH3SiH2SiH2* on the clean face didn't stay as they were. The lowest of those became SiH3SiHSiH2* + H*, 0.38 eV below the given state, which may be short-lived."]}, "run_times": ["a search for a fragment's layers with the learned potential PET-MAD (134 atoms): 4,875 s on 16 vCPUs (AMD EPYC).", "anneals by molecular dynamics, and relaxations with a learned potential, and not DFT (126 atoms): 145 s on one shared H100.", "relaxations with a learned potential, and not DFT (126 atoms): 2 s on one shared H100.", "rev-vdW-DF2 relaxation of a slab in our DFT code, 2 runs (126 atoms): 55 to 87 s each on 16 vCPUs (AMD EPYC).", "rev-vdW-DF2 single point on a slab in our DFT code, with a search for lower electronic states, 4 runs (126 to 137 atoms): 33 to 470 s each on 16 vCPUs (AMD EPYC, Intel Xeon).", "a search for a fragment's poses with the learned potential PET-MAD (137 atoms): 1,101 s on 16 vCPUs (AMD EPYC).", "a search for a step's saddles with the learned potential PET-MAD (137 atoms): 2,196 s on 16 vCPUs (Intel Xeon).", "rev-vdW-DF2 search for a saddle and its ends in our DFT code, with the learned potential PET-MAD choosing the steps (137 atoms): 2,602 s on 16 vCPUs (Intel Xeon).", "r²SCAN+rVV10 single point on a slab in our DFT code, with a search for lower electronic states, 2 runs (126 to 137 atoms): 220 to 314 s each on 16 vCPUs (AMD EPYC).", "optB88-vdW single point on a slab in our DFT code, with a search for lower electronic states, 2 runs (126 to 137 atoms): 64 to 110 s each on 16 vCPUs (AMD EPYC, Intel Xeon).", "RPBE single point on a slab in our DFT code, with a search for lower electronic states, 2 runs (126 to 137 atoms): 60 to 81 s each on 16 vCPUs (AMD EPYC, Intel Xeon).", "rev-vdW-DF2 force constants of an adsorbate by finite differences in our DFT code, 2 runs (137 atoms): 1,284 to 1,456 s each on 16 vCPUs (Intel Xeon)."]}